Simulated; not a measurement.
{"what": "Modifying a surface, as before an etch: added Cl, on bare Ir(111)", "coverage": "6 Cl atoms in the cell, which is 7.9 per nm², or 1/2 for each (1×1) cell of the unreconstructed face", "series": "The coverage changes, through 1, 3, 4, 6, 9 and 12 in the cell.", "method": "Plane-wave PAW DFT in our DFT code, with a smooth cutoff centred on 570 eV, a shifted 4×4 mesh, a dipole correction, and Gaussian smearing of 0.2 eV, extrapolated to zero. Slabs and gases were relaxed in r²SCAN+rVV10. RPBE and rev-vdW-DF2 are single points on the r²SCAN+rVV10 structures and lattice, and of those only rev-vdW-DF2 has dispersion. The cell keeps the untreated lattice, so a modified layer can be strained. Energies have no zero-point, thermal or spin–orbit terms, and none is a barrier. Each slab's energy had a search for lower electronic states, spin-polarised ones included. Each gas is the lowest of a few shapes, in each functional's own lowest spin, which needn't be the measured ground state.", "starting_surface": "Ir₆₀, over 76.4 Å². The slab was cut from the bulk crystal, with 5 atomic layers. The lowest 2 are held at the bulk's places.", "search": "Basin hopping with short anneals, on the learned potentials PET-MAD-XS and PET-MAD-S (1.6), which have no spin, tried 10,386 structures, with the added atoms on the surface, in its bonds and beneath it. The lowest structures at a lower coverage (repeated at other sites) and with other added elements were also tried here, first on a learned potential. The surface's own atoms could move, but none was added or lost. A structure didn't count if a molecule had come off, if two like added atoms had bonded, if one lay among the held atoms, or if it stood over 6 Å above the starting top. DFT calculated 16 of them and relaxed 2, with PET-MAD-S choosing the optimiser's steps. DFT ranked them without spin, apart from the few that had a search for lower states. The lowest in this cell needn't be the real surface's form, nor one that it can reach.", "known_errors": "This kind's check against measurements passed for structures, and missed for energies and levels. In r²SCAN+rVV10, 25 bond lengths of adatoms on metals, Si and Ge were off by a mean 1.3% (0.03 Å), and the commonest site was right in all 30 layers, though for I on Ni(100) the lowest structure was a rebuilt one, and not the measured overlayer. It overbound H, O, Cl and I on metals by a mean 12% of the bond to the free atom (0.41 eV in 14 cases, against a mark of 8%), and by 28% in the four with a halogen. On those 14, rev-vdW-DF2 erred by 12% and RPBE by 5%. They take the lowest calculated coverage, which can be below the measured one. In r²SCAN+rVV10, eight changes of a work function, ionisation energy or electron affinity were off by a mean 38% (0.51 eV, against a mark of 25%), and 11 of 12 measured signs were right. The largest error was 87% (2.6 eV), for O on diamond, where the search found a rebuilt layer that the real surface needn't have. Against nine measured enthalpies of reactions among main-group gases, the bare electronic energies were off by a mean 2% (0.16 eV) in r²SCAN+rVV10, 8% in RPBE, 5% in rev-vdW-DF2 and 2% in HSE06. Against four of tungsten's fluorides, which also lack spin–orbit coupling, r²SCAN+rVV10 overbound by a mean 7% (0.9 eV). Removal energies haven't been checked against measurements, and aren't etch rates. They can jump by several eV between coverages, with how well the hole heals. Of about 1,600 whose remaining atoms another calculation also reached, a fifth were over 10% lower with the rest in its lowest known form. RPBE's removal energies can be far below the others'. In one test each on Si, TiN and HfO₂, relaxing the slabs in RPBE at its own volume raised them by 1, 5 and 19% (up to 0.65 eV), which closed under a fifth of that difference. A second search, twice as hard and from another seed, ended over 0.05 eV a cell above or below the first in 3 of 78 plain overlayers, and in 33 of 76 rebuilt layers. Those 33 differed by a median 3% of the mean reaction energy (0.04 eV), and four by over 10%. On the same structures and one k-point, VASP differed from our DFT code by a mean 0.7% in both 173 reaction energies (0.01 eV) and 100 removal energies (0.03 eV).", "lowest_structure_in_r²SCAN+rVV10": "The added atoms lie on the surface, and break none of its back bonds.", "reaction_energies_eV (negative is downhill)": [{"reaction": "1/2 Cl₂(g) → Cl(surface)", "mean_from_the_starting_surface": {"r²SCAN+rVV10": -1.87, "RPBE": -1.07, "rev-vdW-DF2": -1.62}, "methods_on_its_sign": "they agree", "mean_from_4_to_6_in_the_cell": {"r²SCAN+rVV10": -1.69, "RPBE": -0.93, "rev-vdW-DF2": -1.52}}, {"reaction": "Cl(g) → Cl(surface)", "mean_from_the_starting_surface": {"r²SCAN+rVV10": -3.18, "RPBE": -2.36, "rev-vdW-DF2": -3.04}, "methods_on_its_sign": "they agree"}, {"reaction": "HCl(g) → Cl(surface) + 1/2 H₂(g)", "mean_from_the_starting_surface": {"r²SCAN+rVV10": -0.91, "RPBE": -0.16, "rev-vdW-DF2": -0.76}, "methods_on_its_sign": "they agree"}], "taking_off_an_atom": {"about": "The energy to take one atom of the surface into the gas, alone or with ligands from within 5 Å. PET-MAD-S ranked up to 12 unlike atoms that have enough within that reach, mostly with only their own and the nearest others, and DFT relaxed what the easiest of those left behind. That had no further search, so each value is an upper bound on its reaction's energy in this cell. A lone atom was taken from a modified site. Bonds and moves are net changes, since a like atom can drop into the hole. Only these products were tried.", "from_this_surface": [{"leaves_as": "IrCl(g)", "its_unpaired_electrons_in_r²SCAN+rVV10": 2, "energy_eV": {"r²SCAN+rVV10": 7.35, "RPBE": 5.09, "rev-vdW-DF2": 7.17}, "methods_on_the_sign": "they agree", "bonds_cut": {"Ir–Ir": 9}, "net_bonds_gained_by_the_rest": {"Ir–Cl": -3}, "its_ligands": "It had 1 of its 1 ligand already.", "atoms_tried": 2, "largest_move_of_the_rest_Å": 1.07}, {"leaves_as": "IrCl₃(g)", "its_unpaired_electrons_in_r²SCAN+rVV10": 2, "energy_eV": {"r²SCAN+rVV10": 6.85, "RPBE": 3.74, "rev-vdW-DF2": 6.34}, "methods_on_the_sign": "they agree", "bonds_cut": {"Ir–Ir": 9, "Ir–Cl": 4}, "its_ligands": "It had 1 of its 3 ligands, but by the net change it left 1 of those behind, and took 3 from other atoms.", "atoms_tried": 2, "largest_move_of_the_rest_Å": 0.18, "with_the_rest_in_its_lowest_known_form": {"about": "Another calculation reached a lower structure of the remaining atoms, by taking Ir off the surface with added Cl (3 in the cell). Getting there from this one may take several hops, which weren't calculated.", "energy_eV": {"r²SCAN+rVV10": 6.41, "RPBE": 3.33, "rev-vdW-DF2": 5.92}}}], "from_the_starting_surface": [{"leaves_as": "Ir(g)", "its_unpaired_electrons_in_r²SCAN+rVV10": 3, "energy_eV": {"r²SCAN+rVV10": 9.39, "RPBE": 8.04, "rev-vdW-DF2": 9.35}, "methods_on_the_sign": "they agree", "bonds_cut": {"Ir–Ir": 9}, "atoms_tried": 1, "largest_move_of_the_rest_Å": 0.05}]}, "the_modified_layer": {"about": "All in r²SCAN+rVV10, as means over each group. For the surface's own atoms, two numbers are the values before and after the modification. Bonds are judged by distance. A back bond joins two of the starting surface's atoms, other than H and terminal groups, and counts as broken once it's 25% longer or another atom has gone into it. ICOHP (more negative for a stronger covalent bond, and not a bond energy) and the bond order ICOBI come from our DFT code's own, still provisional projection, and compare only between bonds of the same elements. Bader's charges are left out where their basins are in doubt. Löwdin's depend on the projection, and show only trends.", "added_atoms": [{"atoms": "3 Cl, bonded to 3 Ir, in an fcc hollow", "height_over_those_Å": 1.86, "Bader_charge_e": -0.28, "Löwdin_charge_e": -0.07, "Cl–Ir": {"length_Å": 2.445, "ICOHP_eV": -1.98, "ICOBI": 0.29}}, {"atoms": "3 Cl, bonded to 1 Ir", "height_over_those_Å": 2.32, "Bader_charge_e": -0.42, "Löwdin_charge_e": -0.35, "Cl–Ir": {"length_Å": 2.316, "ICOHP_eV": -3.27, "ICOBI": 0.5}}], "lowest_and_highest_added_atom_over_the_starting_top_Å": [1.85, 2.38], "mean_distance_to_the_nearest_like_added_atom_Å": {"Cl": 3.17}, "the_surface's_atoms": [{"atoms": "12 Ir, bonded to 1 Cl of the added atoms", "rise_Å": 0.01, "Bader_charge_e": [-0.07, 0.14], "change_of_Löwdin_charge_e": 0.12, "back_bonds_an_atom": {"before": 9.0, "kept": 9.0}, "kept_back_bonds": {"to": "Ir", "length_Å": [2.699, 2.7], "ICOHP_eV": [-1.53, -1.46], "ICOBI": [0.277, 0.252]}}], "broken_back_bonds_in_the_cell": 0}, "levels_eV": {"work_function_before_and_after": {"r²SCAN+rVV10": [5.65, 6.03], "RPBE": [5.36, 5.69], "rev-vdW-DF2": [5.77, 5.97]}, "its_change": {"r²SCAN+rVV10": 0.38, "RPBE": 0.33, "rev-vdW-DF2": 0.21}}, "other_structures": {"others_that_r²SCAN+rVV10_relaxed_to_within_0.01_to_0.2_eV_a_cell": 0, "some_with_other_sites_or_bonds (which needn't be the next lowest)": [{"r²SCAN+rVV10_energy_above_this_one_eV_a_cell": 1.55, "added_atoms": "4 Cl bonded to 2 Ir; 1 Cl bonded to 1 Ir; 1 Cl bonded to 3 Ir. Broken bonds of the surface's own: 8. New ones: 1."}]}, "structure": {"about": "Relaxed in r²SCAN+rVV10, in Cartesian Å, and without its 36 deepest atoms.", "cell": [[9.391, 0.0, 0.0], [-4.695, 8.133, 0.0], [0.0, 0.0, 28.0]], "added": ["Cl 6.26 2.71 13.17", "Cl 1.57 5.42 13.17", "Cl -3.13 8.13 13.17", "Cl 0.00 2.71 12.65", "Cl 4.70 0.00 12.65", "Cl 4.70 5.42 12.65"], "others": ["Ir 6.26 2.71 10.86", "Ir 1.57 0.00 10.86", "Ir 1.57 5.42 10.86", "Ir -3.11 5.42 10.79", "Ir 1.59 2.71 10.79", "Ir 6.28 0.00 10.79", "Ir 3.90 6.80 10.79", "Ir -0.79 4.09 10.79", "Ir 3.90 1.37 10.79", "Ir 8.60 1.34 10.79", "Ir -0.79 6.76 10.79", "Ir 3.90 4.05 10.79", "Ir -1.57 5.42 8.69", "Ir 3.13 2.71 8.69", "Ir 3.13 8.13 8.69", "Ir 0.78 1.35 8.62", "Ir 7.82 2.71 8.62", "Ir 0.78 6.77 8.62", "Ir 3.13 0.00 8.62", "Ir 5.48 4.06 8.62", "Ir 3.13 5.42 8.62", "Ir -3.91 6.78 8.62", "Ir 0.79 4.07 8.62", "Ir 5.48 1.36 8.62"]}, "run_times": ["r²SCAN+rVV10 relaxation of the starting surface in our DFT code, with other functionals' single points (60 atoms): 1,848 s on 16 vCPUs (AMD EPYC).", "r²SCAN+rVV10 relaxations of a gas in our DFT code, with other functionals' single points, 7 runs (1 to 4 atoms): 29 to 1,670 s each on 8 vCPUs (AMD EPYC).", "relaxations with the treatment undone, on the learned potential PET-MAD-S (1.6): 19 s on 32 vCPUs (Intel Xeon).", "r²SCAN+rVV10 relaxations of the surfaces that products leave behind, in our DFT code, with other functionals' single points, 2 runs (59 to 62 atoms): 1,747 to 2,059 s each on 32 vCPUs (AMD EPYC, Intel Xeon).", "basin hopping on the learned potentials PET-MAD-XS and PET-MAD-S (1.6), 2 runs (66 atoms): 788 to 1,180 s each on 16 vCPUs (AMD EPYC).", "r²SCAN+rVV10 relaxations of a coverage's candidates in our DFT code, with other functionals' single points (66 atoms): 2,345 s on 32 vCPUs (AMD EPYC).", "relaxations with a learned potential, and not DFT, 2 runs (66 atoms): 1 s each on one shared H100.", "a look for atoms to remove, on the learned potential PET-MAD-S (1.6): 18 s on 32 vCPUs (AMD EPYC 9755)."]}